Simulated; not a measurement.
{"formula": "TlGaGeTe3", "space_group": "Cmcm", "property": "orbital make-up of the electronic states", "method": {"name": "r²SCAN+rVV10, with Löwdin's projections of the states", "program": "our DFT code", "known_error": "In our tests on 61 crystals, our DFT code and VASP agreed within 0.05 eV on a centre and 1 point on a share nine times in ten, but another choice of orbitals often changes a share by 10 to 60% of itself, and typically moves a centre by 0.1 eV, or by 0.3 for an early metal's d and 0.7 for a metal's p."}, "notes": ["Our DFT code projects the states on free atoms' orbitals, made orthogonal by Löwdin's method, and our own script averages over energy, so counts and shares are approximate.", "A shell's centre is the mean energy of the middle 80% of its filled states, over all its element's atoms, and its marks are the means around their 10% and 90% points. Its count includes its share of the bonds, so a formally empty shell has one too.", "Energies are from the Fermi level, and states are counted down to −17 eV. A shell may have gaps between its marks, so its centre is a mean and needn't be a level. Weight in a distant band can pull a mark far out, and the centre too.", "Densities of states are of both spins, and are converged to about 5%, except beside narrow peaks and in dips. Those at the Fermi level are averaged over about 0.1 eV, so beside a steep edge they take in its tail.", "The rest of the states lies in shells that aren't named, such as most elements' outer s, or in no orbital, as between the atoms.", "These states are calculated without spin–orbit coupling, which would split Te 5p and Tl 6p."], "caution": "The crystal's structure or ground state is in some doubt; see the notes after the results.", "structure": {"cell": {"a": 4.296, "b": 15.025, "c": 11.163}, "sites": [["Tl", "4c", 0, 0.2434, 0.25], ["Ga", "4c", 0, 0.5413, 0.25], ["Ge", "4a", 0, 0, 0], ["Te", "4c", 0, 0.9323, 0.25], ["Te", "8f", 0, 0.3664, 0.5539]], "relaxed_in": "r²SCAN+rVV10", "starting_structure": "a calculated one from the Open Quantum Materials Database"}, "values": {"filled_shells": {"Tl 6s": {"electrons_per_atom": 1.9, "centre_eV": -5.33, "lower_mark_eV": -6.7, "upper_mark_eV": -1.8}, "Tl 6p": {"electrons_per_atom": 1.1, "centre_eV": null, "lower_mark_eV": null, "upper_mark_eV": -1.1}, "Ga 4s": {"electrons_per_atom": 1.2, "centre_eV": -7.22, "lower_mark_eV": -12.5, "upper_mark_eV": -3.8}, "Ga 4p": {"electrons_per_atom": 1.9, "centre_eV": null, "lower_mark_eV": null, "upper_mark_eV": -1.8}, "Ge 4s": {"electrons_per_atom": 1.9, "centre_eV": -7.06, "lower_mark_eV": -10.8, "upper_mark_eV": -1.0}, "Ge 4p": {"electrons_per_atom": 2.1, "centre_eV": null, "lower_mark_eV": null, "upper_mark_eV": -1.7}, "Te 5s": {"electrons_per_atom": 1.7, "centre_eV": -11.11, "lower_mark_eV": -12.6, "upper_mark_eV": -6.3}, "Te 5p": {"electrons_per_atom": 4.2, "centre_eV": -2.72, "lower_mark_eV": -6.2, "upper_mark_eV": -1.0}}, "states_at_the_fermi_level_per_eV_per_atom": 0.015, "mean_states_per_eV_per_atom_in_ranges_from_the_fermi_level": {"−1.5 to 0 eV": 0.45, "−0.3 to 0 eV": 0.037, "0 to 0.3 eV": 0.014, "0 to 1.5 eV": 0.17}, "shares_at_the_fermi_level_percent": {"Te 5p": 55, "Ge 4s": 16, "Ge 4p": 12, "Ga 4s": 8, "Ga 4p": 4, "Tl 6p": 2, "Te 5s": 1, "the rest": 2}, "states_at_the_fermi_level_per_eV_per_atom_of_its_element": {"Tl 6s": 0.0, "Tl 6p": 0.001, "Ga 4s": 0.007, "Ga 4p": 0.004, "Ge 4s": 0.014, "Ge 4p": 0.01, "Te 5s": 0.0, "Te 5p": 0.016}}, "ground_state": {"method": "r²SCAN+rVV10", "program": "our DFT code", "energy_above_hull_meV_per_atom": 40, "magnetic_order": "none"}, "notes_on_the_results": {"notes": ["Part of Tl 6p lies far down, among the s bands, which pull its lower mark down to −11.7 eV, and can pull its centre too, which comes out at −4.09 eV, so neither is given as a value.", "Part of Ga 4p lies far down, among the s bands, which pull its lower mark down to −11.9 eV, and can pull its centre too, which comes out at −5.59 eV, so neither is given as a value.", "Part of Ge 4p lies far down, among the s bands, which pull its lower mark down to −10.6 eV, and can pull its centre too, which comes out at −3.90 eV, so neither is given as a value.", "Within 1.5 eV of the Fermi level the density of states, per eV and atom and averaged over about 0.1 eV, is highest (0.94) at the lower end of that range. Within 1.5 eV of the Fermi level it is lowest (0.007) at +0.05 eV.", "The remaining notes are on the crystal's structure and ground state.", "The ground state's bands, in r²SCAN+rVV10, touch or overlap only slightly, and that functional can close a real gap."]}, "run_times": {"this_property": ["Our DFT code, r²SCAN+rVV10 single point with density of states (12 atoms, 324 k-points, 1,536-point k-mesh for the density of states): 2.0 min on 16 vCPUs (Intel Xeon)."]}}